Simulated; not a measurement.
{"material": "amorphous SiO₂/largely crystalline HfO₂ with an oxide layer of 75% Ta and 25% Sn", "family": "dipole layers between amorphous silica and largely crystalline hafnia", "design": {"dopant": "Ta", "codopant": "Sn", "share": 25}, "added_cations_1e14_per_cm2": {"Sn": 1.81, "Ta": 5.44}, "method": "Learned potentials made this structure. NEP89 quenched the two films, and PET-MAD relaxed them, and then, with every mass set to 25 u, melted the middle of the stack at 5000 K, held it at 3200 K for 4.5 ps, cooled it to 1400 K in 9 ps and then to 100 K, and relaxed it. r²SCAN at 500 eV (PAW, Γ point, dipole correction) then relaxed it for up to 12 steps, towards 0.12 eV/Å. Atoms tagged 0 stayed where the potentials put them, and those tagged 2 moved as one body. The undoped stacks' and crystalline oxides' values were calculated beforehand in the DFT code, with the same PAW files. A threshold shift is the vacuum step of a blank, which is the same stack with a layer of HfO₂, less this stack's.", "check_against_measurements": "This method missed its check: for six elements, differences between mean shifts were 0.32 V off, where 0.25 was allowed and predicting no change gives 0.44. That supports a large change's direction, and not its size. The other quantities are unchecked. No measured shift was compared for Sn.", "limits": "There is no silicon channel, gate metal or fixed charge, and the layer was put at the interface by hand. The potentials have no explicit long-range electrostatics. PET-MAD's energies favour large dipoles more than r²SCAN's do, so it probably exaggerates differences between layers. The slab's free faces can set its gap. The melt's height is fixed by an assumed volume for each oxide, which the added thickness mostly repeats.", "note": "This is one small glass. Its step scatters from glass to glass by 0.6 to 1.2 V, depending on the layer, so only the mean of many is a prediction. A state's shares are as the DFT code divides it among the atoms, and another division would give other shares.", "zero_of_the_shifts": "The blank only adds HfO₂ to HfO₂, which should shift nothing, yet its vacuum step lies 0.26 ± 0.05 V from that of the stack with no layer, for an unknown cause. So the zero of these shifts is unsure by about that much, and those from the blank were mostly more negative than the measured ones. This layer's mean shift is negative from the blank and positive from the stack with no layer, so the calculation doesn't show which way it moves a threshold.", "threshold_shift_of_all_cells_V": {"mean": -0.155, "standard_error": 0.073, "cells": 118, "mean_from_the_stack_with_no_layer": 0.145}, "r2SCAN": {"vacuum_step_hafnia_less_silica_eV": -2.226, "slab_gap_eV": 1.742, "highest_filled_state_shares": {"O": 0.96, "Si": 0.02, "Hf": 0.01, "Ta": 0.0, "Sn": 0.01}, "lowest_empty_state_shares": {"O": 0.53, "Si": 0.0, "Hf": 0.04, "Ta": 0.03, "Sn": 0.4}, "threshold_shift_V": 1.459, "largest_force_left_eV_per_angstrom": 2.153, "dopants": {"Sn": {"effective_coordination_number": 4.26, "oxygen_bond_angstrom": 2.022, "share_of_its_oxygens_on_Si": 0.33, "share_of_its_oxygens_on_Hf": 0.67}, "Ta": {"effective_coordination_number": 5.18, "oxygen_bond_angstrom": 1.949, "share_of_its_oxygens_on_Si": 0.11, "share_of_its_oxygens_on_Hf": 0.86}}, "Si_O_Si_bridges": 44, "oxygens_on_one_Si": 8, "O_O_bonds": 0}, "structure_from_the_learned_potentials": {"cell_angstrom": [10.5, 10.5, 30.0], "elements": "O Si Si O O Si Si O O Si O O O O O O Si Si O O O O O Si O O O O O Si O O Si Si Si O O O O O Si O Si O O Si O Si O O O O O O Si Si Si O Si O Si O O O O O Si Si Si O O O O O Hf O O O O O Hf O Hf O Hf O O O O Hf O O O O O Hf O Hf Hf O Hf O O Hf Hf O O O O Hf O O Hf O O Hf Hf O Hf Hf O Hf Hf O O O Hf O O O O Hf O Hf O O Hf Hf O O O O O O O O Ta O O O O O Ta O O Ta O O O Ta O O O Sn O O O O Ta Ta Sn", "tags": "100010010110110111110011000011111010011100101100100110011100101100100111222212212121221211222221122221211212112212211212111111212112211222111111111111111111111111111111111", "positions_angstrom": [[0.711, 3.607, 10.736], [0.858, 0.258, 6.703], [0.683, 7.931, 6.356], [0.767, 7.976, 7.986], [6.972, 2.702, 12.471], [5.648, 7.048, 6.61], [1.409, 3.101, 6.768], [5.198, 6.024, 13.224], [6.904, 7.275, 5.558], [2.989, 1.36, 12.089], [0.342, 9.332, 12.206], [8.52, 2.298, 8.231], [4.439, 2.082, 12.035], [6.041, 0.172, 12.092], [2.857, 6.079, 8.075], [2.935, 10.239, 12.259], [1.834, 6.149, 12.235], [5.972, 1.73, 11.691], [9.468, 7.3, 11.184], [1.996, 8.893, 10.217], [10.346, 3.455, 6.51], [1.143, 9.414, 5.822], [2.194, 1.931, 13.351], [9.591, 8.9, 11.254], [4.306, 6.373, 5.954], [8.108, 4.556, 7.009], [7.948, 8.412, 7.642], [8.141, 2.042, 5.758], [8.134, 9.385, 11.717], [7.645, 2.572, 9.56], [9.006, 4.79, 11.424], [1.817, 6.138, 10.584], [5.45, 6.635, 11.754], [8.178, 8.204, 6.022], [6.562, 9.385, 11.298], [1.36, 10.481, 8.226], [1.685, 6.778, 5.828], [2.354, 1.676, 10.626], [6.443, 9.376, 9.666], [2.387, 7.677, 12.563], [8.206, 0.493, 6.311], [6.148, 6.028, 7.758], [9.784, 3.39, 11.446], [6.993, 0.261, 7.406], [0.45, 5.901, 13.007], [1.93, 9.048, 11.846], [1.627, 2.932, 8.356], [8.802, 3.104, 6.834], [9.961, 9.458, 9.774], [5.395, 8.51, 7.339], [6.852, 3.969, 9.26], [8.859, 2.382, 10.594], [4.434, 6.341, 10.475], [9.749, 0.4, 6.826], [2.838, 5.842, 6.481], [1.986, 3.072, 9.911], [8.466, 6.122, 10.775], [6.943, 6.257, 11.254], [6.639, 9.308, 8.075], [1.596, 1.596, 6.135], [2.23, 2.456, 14.891], [2.412, 4.269, 6.196], [5.59, 8.255, 11.902], [6.402, 1.694, 10.105], [9.667, 7.594, 5.832], [8.064, 9.692, 5.317], [3.127, 5.722, 9.703], [0.899, 9.18, 9.077], [7.376, 5.182, 8.327], [8.452, 6.049, 9.15], [9.753, 2.874, 12.943], [3.232, 4.108, 9.873], [4.58, 6.596, 22.872], [4.25, 8.345, 24.683], [3.101, 10.096, 24.257], [7.058, 4.846, 24.637], [8.308, 1.148, 20.868], [9.503, 8.349, 24.68], [7.101, 10.099, 22.677], [9.322, 2.273, 17.552], [0.437, 1.346, 23.15], [8.424, 0.002, 18.629], [5.694, 4.845, 23.158], [6.434, 3.107, 14.98], [3.104, 3.095, 24.254], [1.806, 4.851, 24.633], [4.127, 2.058, 17.5], [7.107, 6.59, 22.675], [1.575, 6.389, 19.223], [7.207, 9.977, 20.402], [4.577, 3.096, 22.864], [4.576, 10.098, 22.872], [9.828, 6.599, 22.867], [1.805, 1.346, 24.623], [9.502, 4.851, 24.683], [2.018, 10.061, 20.484], [3.539, 6.755, 17.832], [8.357, 6.596, 24.26], [5.692, 1.348, 23.162], [9.5, 1.342, 24.678], [8.355, 3.097, 24.265], [7.468, 4.205, 17.417], [1.852, 3.1, 22.671], [1.849, 3.401, 20.559], [3.51, 6.616, 19.824], [7.107, 3.096, 22.679], [0.653, 3.06, 19.033], [9.828, 3.1, 22.875], [0.652, 1.357, 21.091], [0.155, 5.228, 14.836], [9.822, 10.096, 22.862], [7.061, 8.346, 24.629], [5.552, 6.902, 17.12], [1.852, 10.093, 22.67], [1.856, 6.595, 22.67], [9.122, 8.169, 16.718], [10.347, 6.881, 20.141], [4.246, 1.35, 24.683], [1.518, 6.788, 17.183], [3.104, 6.595, 24.258], [3.057, 10.421, 18.481], [5.654, 3.196, 16.776], [7.009, 2.9, 20.622], [1.975, 8.679, 16.64], [0.491, 4.926, 21.079], [5.659, 6.613, 19.216], [0.443, 4.85, 23.156], [10.353, 7.146, 15.615], [1.808, 8.348, 24.627], [10.289, 7.722, 18.264], [0.561, 8.516, 21.04], [8.355, 10.095, 24.259], [7.058, 1.35, 24.638], [9.833, 1.456, 19.545], [3.191, 8.47, 20.479], [4.248, 4.842, 24.678], [0.441, 8.35, 23.152], [5.69, 8.347, 23.158], [1.018, 3.462, 15.115], [5.795, 1.262, 21.035], [6.379, 4.862, 21.061], [5.851, 2.783, 18.988], [10.455, 5.14, 17.171], [3.147, 1.51, 20.424], [8.601, 5.78, 19.555], [8.384, 8.121, 20.41], [4.56, 1.2, 19.124], [10.184, 10.138, 16.6], [7.525, 7.14, 17.142], [6.615, 1.285, 16.795], [7.784, 9.568, 15.861], [8.687, 1.582, 15.027], [7.06, 6.663, 20.523], [3.333, 4.68, 20.358], [8.778, 3.307, 19.844], [9.148, 4.167, 18.13], [6.031, 8.271, 21.095], [2.23, 5.882, 15.488], [5.121, 5.215, 16.118], [1.582, 10.363, 17.175], [5.72, 10.201, 19.053], [5.087, 8.439, 16.102], [0.676, 10.474, 18.943], [5.748, 10.108, 15.23], [8.743, 4.655, 14.71], [2.823, 5.002, 12.787], [3.674, 3.228, 15.124], [2.081, 1.14, 15.875], [8.407, 0.7, 16.734], [8.076, 3.035, 14.045], [3.864, 5.145, 14.477]]}, "structure_after_r2SCAN": {"cell_angstrom": [10.5, 10.5, 30.0], "elements": "O Si Si O O Si Si O O Si O O O O O O Si Si O O O O O Si O O O O O Si O O Si Si Si O O O O O Si O Si O O Si O Si O O O O O O Si Si Si O Si O Si O O O O O Si Si Si O O O O O Hf O O O O O Hf O Hf O Hf O O O O Hf O O O O O Hf O Hf Hf O Hf O O Hf Hf O O O O Hf O O Hf O O Hf Hf O Hf Hf O Hf Hf O O O Hf O O O O Hf O Hf O O Hf Hf O O O O O O O O Ta O O O O O Ta O O Ta O O O Ta O O O Sn O O O O Ta Ta Sn", "tags": "100010010110110111110011000011111010011100101100100110011100101100100111222212212121221211222221122221211212112212211212111111212112211222111111111111111111111111111111111", "positions_angstrom": [[0.659, 3.681, 10.683], [0.858, 0.258, 6.703], [0.683, 7.931, 6.356], [0.767, 7.976, 7.986], [6.889, 2.809, 12.449], [5.648, 7.048, 6.61], [1.409, 3.101, 6.768], [5.172, 6.106, 13.21], [6.904, 7.275, 5.558], [2.948, 1.401, 12.092], [0.32, 9.325, 12.212], [8.52, 2.298, 8.231], [4.407, 2.091, 12.003], [6.085, 0.224, 12.158], [2.857, 6.079, 8.075], [2.881, 10.29, 12.301], [1.805, 6.205, 12.175], [5.944, 1.746, 11.669], [9.453, 7.292, 11.198], [1.996, 8.922, 10.231], [10.346, 3.455, 6.51], [1.143, 9.414, 5.822], [2.2, 2.022, 13.37], [9.573, 8.895, 11.248], [4.306, 6.373, 5.954], [8.108, 4.556, 7.009], [7.948, 8.412, 7.642], [8.141, 2.042, 5.758], [8.12, 9.378, 11.718], [7.628, 2.565, 9.542], [8.919, 4.785, 11.468], [1.786, 6.184, 10.544], [5.418, 6.708, 11.712], [8.178, 8.204, 6.022], [6.546, 9.446, 11.302], [1.36, 10.481, 8.226], [1.685, 6.778, 5.828], [2.267, 1.713, 10.658], [6.446, 9.416, 9.67], [2.383, 7.705, 12.557], [8.206, 0.493, 6.311], [6.148, 6.028, 7.758], [9.758, 3.413, 11.401], [6.993, 0.261, 7.406], [0.433, 5.965, 12.979], [1.909, 9.084, 11.85], [1.627, 2.932, 8.356], [8.802, 3.104, 6.834], [9.957, 9.447, 9.775], [5.395, 8.51, 7.339], [6.852, 3.969, 9.26], [8.828, 2.375, 10.604], [4.4, 6.371, 10.466], [9.749, 0.4, 6.826], [2.838, 5.842, 6.481], [1.952, 3.104, 9.902], [8.432, 6.134, 10.782], [6.909, 6.295, 11.247], [6.639, 9.308, 8.075], [1.596, 1.596, 6.135], [2.238, 2.616, 14.868], [2.412, 4.269, 6.196], [5.549, 8.314, 11.864], [6.378, 1.701, 10.093], [9.667, 7.594, 5.832], [8.064, 9.692, 5.317], [3.105, 5.74, 9.681], [0.899, 9.18, 9.077], [7.376, 5.182, 8.327], [8.449, 6.036, 9.168], [9.772, 2.921, 12.921], [3.202, 4.132, 9.906], [4.603, 6.883, 22.842], [4.273, 8.632, 24.653], [3.125, 10.383, 24.227], [7.082, 5.133, 24.607], [8.324, 1.416, 20.847], [9.526, 8.636, 24.65], [7.125, 10.386, 22.648], [9.424, 2.604, 17.535], [0.461, 1.633, 23.121], [8.542, 0.275, 18.581], [5.718, 5.132, 23.129], [6.532, 3.267, 15.021], [3.128, 3.382, 24.225], [1.83, 5.138, 24.603], [4.326, 2.018, 17.312], [7.131, 6.877, 22.646], [1.6, 6.697, 19.248], [7.291, 10.252, 20.344], [4.601, 3.383, 22.834], [4.599, 10.386, 22.843], [9.852, 6.886, 22.838], [1.828, 1.633, 24.593], [9.526, 5.138, 24.654], [2.036, 10.308, 20.495], [3.554, 6.913, 17.867], [8.381, 6.883, 24.23], [5.716, 1.635, 23.132], [9.524, 1.629, 24.649], [8.379, 3.384, 24.236], [7.484, 4.495, 17.432], [1.875, 3.387, 22.641], [1.856, 3.701, 20.561], [3.496, 6.868, 19.892], [7.131, 3.384, 22.649], [0.607, 3.417, 19.054], [9.851, 3.387, 22.845], [0.701, 1.65, 21.057], [0.14, 5.373, 14.805], [9.845, 10.383, 22.832], [7.084, 8.633, 24.599], [5.522, 6.899, 17.237], [1.875, 10.38, 22.64], [1.88, 6.883, 22.641], [9.154, 8.363, 16.706], [10.375, 7.15, 20.171], [4.27, 1.638, 24.653], [1.533, 6.965, 17.166], [3.128, 6.882, 24.228], [3.193, 10.536, 18.442], [5.667, 3.456, 16.73], [6.976, 3.167, 20.598], [1.981, 8.821, 16.644], [0.486, 5.218, 21.042], [5.645, 6.789, 19.261], [0.466, 5.137, 23.126], [10.335, 7.312, 15.596], [1.832, 8.635, 24.598], [10.28, 7.936, 18.249], [0.577, 8.83, 20.993], [8.379, 10.382, 24.229], [7.082, 1.637, 24.608], [9.881, 1.762, 19.564], [3.225, 8.754, 20.516], [4.272, 5.129, 24.648], [0.465, 8.637, 23.122], [5.714, 8.634, 23.129], [1.021, 3.612, 15.121], [5.814, 1.444, 20.93], [6.432, 5.134, 21.039], [5.724, 3.139, 18.995], [10.477, 5.377, 17.167], [3.158, 1.786, 20.284], [8.628, 6.054, 19.528], [8.415, 8.382, 20.378], [4.624, 1.418, 19.095], [10.258, 10.28, 16.492], [7.402, 7.555, 17.185], [6.845, 1.572, 16.85], [7.763, 9.797, 15.933], [8.748, 1.789, 14.973], [7.073, 6.96, 20.567], [3.364, 4.967, 20.454], [8.736, 3.548, 19.838], [9.15, 4.546, 18.215], [6.048, 8.57, 21.03], [2.243, 6.052, 15.48], [5.098, 5.359, 16.088], [1.74, 10.528, 17.193], [5.859, 10.435, 18.82], [4.864, 8.613, 16.317], [0.76, 10.797, 18.874], [5.948, 10.186, 16.626], [8.733, 4.813, 14.632], [2.775, 5.039, 12.737], [3.68, 3.395, 15.118], [2.135, 1.316, 15.896], [8.826, 1.023, 16.682], [8.099, 3.203, 13.894], [3.801, 5.284, 14.394]]}, "run_times": ["melt and quench of 2 cells with the learned potential PET-MAD, 64 runs (171 atoms): 2,475 to 5,397 s each on 4 vCPUs (AMD EPYC, Intel Xeon).", "r²SCAN relaxation, 128 runs (171 atoms): 139 to 2,448 s each on 16 vCPUs (AMD EPYC, Intel Xeon).", "HSE06 single point, 4 runs (171 atoms): 484 to 1,053 s each on 16 vCPUs (AMD EPYC, Intel Xeon)."]}